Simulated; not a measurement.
{"formula": "CaAg2Au4Ge", "space_group": "R-3m", "property": "plasma frequency and Fermi velocity", "method": {"name": "r²SCAN", "program": "The DFT code and BoltzTraP2 26.3.1", "known_error": "In our tests on 28 metals, its plasma frequencies missed the measured ones by 13% in the median and were mostly too high, most of all in the magnets Fe and FeSn, at 1.7 and 2.6 times the measured."}, "notes": ["BoltzTraP2 interpolated the bands from 396 irreducible k-points. The sums over the Fermi surface are at 300 K, without spin–orbit coupling. The plasma frequency is Drude's, unscreened. All electrons are taken to have one mean free path λ, which isn't calculated. Correlations that make electrons heavier are left out."], "structure": {"cell": {"a": 4.776, "c": 22.931}, "sites": [["Ca", "3a", 0, 0, 0], ["Ag", "6c", 0, 0, 0.2586], ["Au", "6c", 0, 0, 0.1332], ["Au", "6c", 0, 0, 0.3863], ["Ge", "3b", 0, 0, 0.5]], "relaxed_in": "r²SCAN", "starting_structure": "a calculated one from the Alexandria database"}, "values": {"plasma_frequency_eV": 5.28, "rms_fermi_velocity_1e5_m_per_s": 8.87, "resistivity_times_mean_free_path_1e-16_ohm_m2": 16.5, "lowest_plasma_frequency_eV": 5.12, "highest_plasma_frequency_eV": 5.59, "resistivity_times_mean_free_path_along_best_axis_1e-16_ohm_m2": 14.1, "resistivity_times_mean_free_path_along_worst_axis_1e-16_ohm_m2": 18.0}, "ground_state": {"method": "r²SCAN", "program": "dft", "energy_above_hull_meV_per_atom": 140, "magnetic_order": "none"}, "notes_on_the_results": {"notes": ["The plasma frequency is 5.12 eV in the ab plane and 5.59 along c, with a root mean square of 5.28. On their own k-mesh, these sums have 0.26 states per eV and atom at the Fermi level.", "The resistivity times λ is 18.0 × 10⁻¹⁶ Ω m² in the ab plane and 14.1 along c, with a harmonic mean of 16.5."]}, "run_times": {"this_property": ["r²SCAN single point with band energies, 2 runs (8 atoms, 320 k-points): 19 s (bands at 58 k-points) and 49 s (bands at 144 k-points) on 4 vCPUs.", "r²SCAN single point with band energies, 3 runs (8 atoms, 320 k-points): from 16 s (bands at 320 k-points) to 20 s (bands at 396 k-points) on 16 vCPUs, summing to 53 s.", "BoltzTraP2, band interpolation and Boltzmann transport, 3 runs (8 atoms, 4 bands): from 9 s (396 irreducible k-points) to 11 s (144 irreducible k-points) on 4 vCPUs (AMD EPYC), summing to 30 s.", "Together these used 21 vCPU-minutes."]}}